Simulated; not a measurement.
{"formula": "LuCoC2", "space_group": "Amm2", "property": "surface energy and work function", "of": {"face": "(1 0 0)", "termination": "half a plane of Lu, with CoC2 at 1.72 Å beneath it as cut"}, "method": {"name": "r²SCAN on a slab", "program": "dft", "known_error": "In our r²SCAN tests, work functions were 0.2 eV too low on average and up to 0.7 (37 faces of 16 crystals), and five elements' mean surface energies within 21% of measurement; compounds' are untested."}, "notes": ["The slab has no spin, so any moment that Co would take up at the face is left out.", "The surface stress is rough: in our test on one face of a metal, it went from 0.8 to 1.9 N/m with the mesh and the thickness.", "The cut leaves half of one plane on each side, and a face that ends in a whole plane can have very different values.", "The cut breaks 30.5 Lu–C (2.57 to 2.59 Å) and 22.9 Lu–Co (2.84 to 2.89 Å) bonds per nm², for the two new faces together.", "The slab is bare and stoichiometric. A learned potential (PET-OMat) chose its cut and starting positions, from which r²SCAN relaxed it. A reconstruction may have been missed, and no other thickness was tried."], "caution": "The crystal's structure or ground state is in some doubt; see the notes after the results.", "values": {"surface_energy_J_per_m2": 2.1, "work_function_eV": 2.28, "tensile_surface_stress_averaged_over_directions_N_per_m": 0.5, "outer_atoms_move_out_from_slab_middle_A": {"Lu": -0.32}}, "structure": {"cell": {"a": 3.435, "b": 4.442, "c": 5.911}, "sites": [["Lu", "2a", 0, 0, 0], ["Co", "2b", 0.5, 0, 0.3833], ["C", "4e", 0.5, 0.1549, 0.6928]], "relaxed_in": "r²SCAN", "starting_structure": "a calculated one from the Materials Project", "slab": {"atoms": 40, "thickness_A": 17.2, "surface_cell": {"a": 4.44, "b": 5.91, "gamma": 90.0}}}, "ground_state": {"method": "r²SCAN", "program": "dft", "energy_above_hull_meV_per_atom": 0, "magnetic_order": "none"}, "notes_on_the_results": {"notes": ["The remaining notes are on the crystal's structure and ground state.", "Learned potentials relaxed some other structures of this formula and put them higher, and DFT didn't calculate them, so one may still be lower."]}, "run_times": {"this_property": ["The learned potential PET-OMat, first guess at the structure, which DFT may not use (4 atoms): 8 s on 4 vCPUs (Intel Xeon).", "The learned potential PET-OMat, screening and relaxations of candidate slabs, 3 runs (at most 112 atoms): from 40 s (1 face) to 3.6 min (12 faces) on 16 vCPUs, summing to 5.0 min.", "r²SCAN relaxation in a fixed cell, 4 runs (cell with vacuum): from 31 s (16 atoms, 110 k-points, 6 steps) to 68 s (32 atoms, 60 k-points, 6 steps) on 16 vCPUs (AMD EPYC), summing to 3.6 min.", "r²SCAN single point, 6 runs: from 15 s (8 atoms, 2,470 k-points) to 72 s (24 atoms, 165 k-points, cell with vacuum) on 16 vCPUs (AMD EPYC), summing to 4.5 min.", "r²SCAN single point, 2 runs (4 atoms): 60 s (4,560 k-points) and 97 s (4,455 k-points) on 4 vCPUs (Intel Xeon).", "Together these used 3.7 vCPU-hours.", "These runs were for 4 cuts of its faces together."]}}